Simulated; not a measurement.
{"formula": "PuSb2", "space_group": "Cmce", "property": "Mössbauer parameters", "of": {"nucleus": "121Sb"}, "method": {"name": "r²SCAN+rVV10", "program": "dft", "known_error": "In our tests its isomer shifts missed 16 measured ones by 0.5 mm/s on average, and its quadrupole couplings missed 83 measured ones of various elements, three of them Sb's, by 10% in the median."}, "notes": ["The parameters are for atoms at rest. Velocities are for the γ ray of 37.13 keV. The coupling is eQVzz, for the ground level's tabulated quadrupole moment Q of −543 mb (Stone, IAEA, INDC(NDS)-0833, 2021). A site's number counts its element's sites in the structure's order.", "The hyperfine field rests on the calculated magnetic order, leaves out its orbital and dipolar parts, and isn't given as a value. At Sb in Pd₂MnSb it was 15% too large (Phys. Rev. C 13, OSTI 7362589).", "The isomer shift is against InSb, from the density at the nucleus by a straight line that is fitted to the measured shifts of 16 sites. In our tests that line put InSb itself at +0.47 mm/s, and not at zero. How well it ranks similar crystals hasn't been tested.", "Spin–orbit coupling is left out, which can move the gradients at and beside Pu and Sb. In our tests it moved some heavy elements' by next to nothing, and Bi's in Bi₂Se₃ by over half.", "The gradients are those of the magnetic state, whose order, uneven filling of the orbitals or slight distortion can give a site a gradient or an asymmetry that the structure's symmetry forbids.", "The remaining notes are on the crystal's structure and ground state.", "A partly filled 5f shell has several states in r²SCAN, and a calculation can end in one that is up to 0.1 eV per atom above the lowest, with another gap and another ranking of the magnetic orders. In our tests, r²SCAN's volumes for metals with moments on plutonium ran from 6% too small to 10% too large.", "The ground state's moments on plutonium are the spins alone, without the orbital moments that spin–orbit coupling brings. The real moments on plutonium, and their order, may be quite different, and in many such metals they vanish.", "DFT can miss strong correlation in the 5f bands of plutonium, so the real states at the Fermi level may be quite different.", "r²SCAN+rVV10 can give a metal moments that are too large, or that the real one lacks, and can choose the wrong order."], "caution": "The crystal's structure or ground state is in some doubt; see the notes after the results.", "values": {"sites": {"Sb1": {"isomer_shift_mm_per_s": -0.99, "quadrupole_coupling_mm_per_s": 15.43, "Vzz_1e21_V_per_m2": -35.2, "asymmetry": 0.03, "Vzz_axis": "along c", "contact_hyperfine_field_T": null}, "Sb2": {"isomer_shift_mm_per_s": 0.12, "quadrupole_coupling_mm_per_s": -16.02, "Vzz_1e21_V_per_m2": 36.5, "asymmetry": 0.07, "Vzz_axis": "towards a neighbouring Sb", "contact_hyperfine_field_T": null}}, "mean_isomer_shift_mm_per_s": -0.43}, "structure": {"cell": {"a": 6.202, "b": 6.107, "c": 17.607}, "sites": [["Pu", "8f", 0, 0.1389, 0.1087], ["Sb", "8e", 0.25, 0.3796, 0.25], ["Sb", "8f", 0, 0.1424, 0.4351]], "relaxed_in": "r²SCAN+rVV10", "starting_structure": "a calculated one from the Materials Project"}, "ground_state": {"method": "r²SCAN+rVV10", "program": "dft", "energy_above_hull_meV_per_atom": 0, "magnetic_order": "antiferromagnetic"}, "notes_on_the_results": {"notes": ["At Sb1 the calculation gives a contact hyperfine field of zero.", "At Sb2 the calculation gives a contact hyperfine field of size 0.4 T.", "By Löwdin's projections, Sb1's valence shell holds 1.56 s and 3.22 p electrons, of which the p orbital along the axis of Vzz holds 1.28 electrons, and the two across it 0.97 each on average; Sb2's valence shell holds 1.46 s and 3.37 p electrons, of which the p orbital along the axis of Vzz holds 0.90 electrons, and the two across it 1.23 each on average. These counts move charge from anions to cations, so they compare only between sites with like neighbours, and to about 0.03 electron. In our tests such counts followed large changes of a gradient, but not always those of about 10%. In a few test crystals an s electron was worth about −19 mm/s of shift, and a p electron +1.", "The remaining notes are on the crystal's structure and ground state.", "One compound that might be among its lowest competing phases, Pu₂Sb₅ (structure by analogy, space group P2_1/m, with 28 atoms in its primitive cell), went uncalculated, so the energy above the hull may be too low.", "Learned potentials relaxed some other structures of this formula and put them higher, and DFT didn't calculate them, so one may still be lower."]}, "run_times": {"this_property": ["r²SCAN+rVV10 single point with electric field gradients, 2 runs (24 atoms, spin-polarised): 1.7 min (128 k-points) and 1.9 min (324 k-points) on 16 vCPUs (AMD EPYC).", "r²SCAN+rVV10 single point (24 atoms, 128 k-points, spin-polarised): 2.8 min on 16 vCPUs (AMD EPYC).", "Together these used 1.7 vCPU-hours."]}}